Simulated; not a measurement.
{"formula": "Mn2TiO6", "space_group": "C2/m", "property": "Bader charges", "method": {"name": "r²SCAN+U+rVV10 (U = 1.7 eV on Mn and 1.4 eV on Ti), with Bader's analysis of the density", "program": "our DFT code", "known_error": "In our tests on over 100 crystals, our DFT code's and VASP's mean charges of an element differed by 0.01 e in the median, and by about 0.3 e at most, in perchlorates, where our DFT code's match a calculation with all the electrons."}, "notes": ["Sites are numbered by element in the order of the structure's list, and are given only where an element's atoms differ by 0.05 e or more.", "A Bader charge is not an oxidation state: in a salt it's usually smaller, and in an alloy it also counts how the atoms share the space.", "Our own script averages the atoms' charges, and gives any maximum of the density on a bond between two like atoms of a non-metal or metalloid to those atoms.", "The remaining notes are on the crystal's structure and ground state.", "In our tests on oxides, the gap in r²SCAN with a U missed measured ones by 0.5 eV on average, and was about as often too wide as too narrow.", "r²SCAN+U+rVV10 can choose the wrong magnetic order, or give one to a crystal that really has none."], "caution": "The crystal's structure or ground state is in some doubt; see the notes after the results.", "structure": {"cell": {"a": 12.146, "b": 2.91, "c": 5.54, "beta": 99.06}, "sites": [["Mn", "4i", 0.3321, 0, 0.6638], ["Ti", "2a", 0, 0, 0], ["O", "4i", 0.1629, 0, 0.1111], ["O", "4i", 0.1751, 0, 0.5639], ["O", "4i", 0.4897, 0, 0.7636]], "relaxed_in": "r²SCAN+U+rVV10 (U = 1.7 eV on Mn and 1.4 eV on Ti)", "starting_structure": "a calculated one from the Alexandria database"}, "values": {"mean_charges_e": {"Mn": 1.99, "Ti": 2.37, "O": -1.06}, "charges_of_unlike_sites_e": {"O1": -1.06, "O2": -1.0, "O3": -1.12}, "mean_basin_volumes_Å3": {"Mn": 6.8, "Ti": 6.8, "O": 12.7}}, "ground_state": {"method": "r²SCAN+U+rVV10", "program": "our DFT code", "energy_above_hull_meV_per_atom": 128, "magnetic_order": "antiferromagnetic"}, "notes_on_the_results": {"notes": ["The remaining notes are on the crystal's structure and ground state.", "Another structure of this formula, one from OQMD in space group P-31m, lies 103 meV per atom below the crystal."]}, "run_times": {"this_property": ["Our DFT code, r²SCAN+U+rVV10 single point with Bader charges (18 atoms, 240 k-points, spin-polarised): 28 s on 16 vCPUs (AMD EPYC)."]}}